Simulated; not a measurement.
{"formula": "Y5Si2Se2", "space_group": "Cmce", "property": "relaxed structure and formation energy", "method": {"name": "r²SCAN", "program": "dft", "known_error": "On compounds other than oxides and halides in our tests, it missed measured formation enthalpies by 0.06 eV per atom and volumes by 1.6% on average. Its competing phases and elements may have used any of our builds. Put on one zero, their energies agreed within 0.13 meV per atom in nine of ten, but about one magnetic run in fifty ended in another state."}, "notes": ["A learned potential took the relaxation's first steps, and DFT finished it. No distortion of lower symmetry was looked for, except any that an order of spins or orbitals brings, so the crystal may be unstable against one.", "The hull is built from a list of measured and predicted phases of these elements, in the same method. Most of those were relaxed by a learned potential and then loosely by DFT, which in a few left the potential's cell as it was.", "In our tests the cohesive energies of 22 transition metals missed by 0.4 eV per atom on average, and a compound carries its elements' errors in proportion.", "The states at the Fermi level are averaged over about 0.1 eV.", "A label such as Y1 counts that element's sites, in the structure's order.", "The formation energy is relative to hcp Y (ferromagnetic in r²SCAN, unlike the real metal; the moments lower that metal by about 40 meV per Y atom), diamond Si and trigonal Se.", "Our list of phases has no other structure of this formula, so none was compared."], "caution": "Some of these results are doubtful; see the notes after them.", "structure": {"cell": {"a": 14.573, "b": 7.613, "c": 7.619}, "sites": [["Y", "4a", 0, 0, 0], ["Y", "16g", 0.1321, 0.1678, 0.3338], ["Si", "8f", 0, 0.127, 0.6265], ["Se", "8d", 0.2023, 0, 0]], "relaxed_in": "r²SCAN", "before_relaxation": {"source": "a calculated one from the Alexandria database", "space_group": "Cmce", "cell": {"a": 14.625, "b": 7.568, "c": 7.63}, "sites": [["Y", "4a", 0, 0, 0], ["Y", "16g", 0.133, 0.1682, 0.3339], ["Si", "8f", 0, 0.1265, 0.6257], ["Se", "8d", 0.2014, 0, 0]]}}, "values": {"formation_energy_eV_per_atom": -1.299, "energy_above_hull_meV_per_atom": 102, "cohesive_energy_eV_per_atom": 5.19, "band_gap_eV": 0.0, "states_at_fermi_level_per_eV_per_atom": 0.63, "unenhanced_sommerfeld_coefficient_mJ_per_K2_per_mol_of_atoms": 1.47, "density_g_per_cm3": 5.18, "volume_Å3_per_atom": 23.48, "magnetic_order": "ferromagnetic", "kind_of_order_is_decided_in_this_method": false, "net_moment_μB_per_formula_unit": 1.9, "dimensions_of_bonding": 3, "is_polar": false, "nearest_neighbours_Å": {"Si–Si": 2.73, "Y–Si": 2.94, "Y–Se": 2.95}, "neighbours": {"Y1": "2 Se at 2.95 Å, 4 Si (2 at 3.00 and 2 at 3.01 Å) and 8 Y (4 at 3.42 and 4 at 3.44 Å)", "Y2": "3 Si (1 at 2.94, 1 at 2.96 and 1 at 2.97 Å), 3 Se (2 at 3.01 and 1 at 3.02 Å) and 4 Y at 3.42 to 3.67 Å", "Si": "1 Si at 2.73 Å and 8 Y at 2.94 to 3.01 Å", "Se": "7 Y (1 at 2.95, 4 at 3.01 and 2 at 3.02 Å)"}, "lowest_mixture_of_other_formulas": [{"formula": "Y3SiSe2", "space_group": "Immm", "share_of_atoms": 0.667, "formation_energy_eV_per_atom": -1.754, "structure_is_by_analogy": true}, {"formula": "Y5Si3", "space_group": "P6_3/mcm", "share_of_atoms": 0.296, "formation_energy_eV_per_atom": -0.784, "structure_is_from": "the Materials Project"}, {"formula": "Y", "share_of_atoms": 0.037}], "energy_above_that_mixture_meV_per_atom": 102}, "notes_on_the_results": {"notes": ["Through its 2 Se, Y1 shares corners with 12 Y (Y–Se–Y 70 to 143°). Through its 3 Se, Y2 shares edges with 2 Y, and corners with 14 Y (Y–Se–Y 70 to 144°). That count leaves out Si.", "The magnetic order is undecided, since the lowest states are too close to rank with confidence. DFT often gives a metal weak moments that the real one lacks, so this one's may not be real."]}, "run_times": {"relaxation_and_ground_state": ["The learned potential PET-MAD, first guess at the structure, which DFT may not use (18 atoms): 18 s on 4 vCPUs (AMD EPYC).", "r²SCAN single point, 2 runs (18 atoms): 25 s (90 k-points, light settings) and 41 s (3×3×3 k-mesh, spin-polarised) on 4 vCPUs (Intel Xeon).", "r²SCAN single point, 13 runs (spin-polarised): from 12 s (18 atoms, 90 k-points, light settings) to 2.5 min (36 atoms, 48 k-points, light settings) on 16 vCPUs, summing to 13 min.", "r²SCAN relaxation, 5 runs (spin-polarised): from 55 s (36 atoms, 48 k-points, 5 steps) to 2.8 min (36 atoms, 144 k-points, 2 steps) on 16 vCPUs (Intel Xeon), summing to 9.2 min.", "r²SCAN single point with band energies (18 atoms, 288 k-points, bands at 122 k-points, spin-polarised): 2.4 min on 16 vCPUs (Intel Xeon).", "Together these used 6.6 vCPU-hours."]}}